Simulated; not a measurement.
{"formula": "Ni3Zn", "space_group": "Pmmn", "property": "Bader charges", "method": {"name": "r²SCAN, with Bader's analysis of the density", "program": "our DFT code", "known_error": "In our tests on over 100 crystals, our DFT code's and VASP's mean charges of an element differed by 0.01 e in the median, and by about 0.3 e at most, in perchlorates, where our DFT code's match a calculation with all the electrons."}, "notes": ["A Bader charge is not an oxidation state: in a salt it's usually smaller, and in an alloy it also counts how the atoms share the space.", "Our own script averages the atoms' charges, and gives any maximum of the density on a bond between two like atoms of a non-metal or metalloid to those atoms.", "Electrons between the atoms, as in an electride, count as an atom's unless the density has a maximum there.", "The remaining notes are on the crystal's structure and ground state.", "r²SCAN can give a metal moments that are too large, or that the real one lacks, and can choose the wrong order."], "structure": {"origin_choice": 2, "cell": {"a": 4.09, "b": 5.046, "c": 4.278}, "sites": [["Ni", "2a", 0.25, 0.25, 0.1771], ["Ni", "4e", 0.25, 0.501, 0.6696], ["Zn", "2b", 0.25, 0.75, 0.1696]], "relaxed_in": "r²SCAN", "starting_structure": "a calculated one from the Open Quantum Materials Database"}, "values": {"mean_charges_e": {"Ni": -0.09, "Zn": 0.28}, "mean_basin_volumes_Å3": {"Ni": 11.2, "Zn": 10.6}}, "ground_state": {"method": "r²SCAN", "program": "our DFT code", "energy_above_hull_meV_per_atom": 37, "magnetic_order": "ferromagnetic"}, "notes_on_the_results": {"notes": ["The remaining notes are on the crystal's structure and ground state.", "Another structure of this formula, one from the Materials Project in space group I4/mmm, lies 17 meV per atom below the crystal."]}, "run_times": {"this_property": ["Our DFT code, r²SCAN single point with Bader charges (8 atoms, 1,008 k-points, spin-polarised): 59 s on 16 vCPUs (Intel Xeon)."]}}